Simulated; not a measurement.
{"formula": "SrAl3", "space_group": "Pmmn", "property": "Bader charges", "method": {"name": "r²SCAN, with Bader's analysis of the density", "program": "our DFT code", "known_error": "In our tests on over 100 crystals, our DFT code's and VASP's mean charges of an element differed by 0.01 e in the median, and by about 0.3 e at most, in perchlorates, where our DFT code's match a calculation with all the electrons."}, "notes": ["Sites are numbered by element in the order of the structure's list, and are given only where an element's atoms differ by 0.05 e or more.", "A Bader charge is not an oxidation state: in a salt it's usually smaller, and in an alloy it also counts how the atoms share the space.", "Our own script averages the atoms' charges, and gives any maximum of the density on a bond between two like atoms of a non-metal or metalloid to those atoms.", "Electrons between the atoms, as in an electride, count as an atom's unless the density has a maximum there."], "values": {"mean_charges_e": {"Sr": 1.25, "Al": -0.42}, "charges_of_unlike_sites_e": {"Al1": -0.47, "Al2": -0.39}, "mean_basin_volumes_Å3": {"Sr": 20.8, "Al": 24.2}}, "structure": {"origin_choice": 2, "cell": {"a": 4.451, "b": 5.999, "c": 6.994}, "sites": [["Sr", "2a", 0.25, 0.25, 0.0838], ["Al", "2b", 0.25, 0.75, 0.2921], ["Al", "4e", 0.25, 0.5074, 0.6225]], "relaxed_in": "r²SCAN", "starting_structure": "a calculated one from the Alexandria database"}, "ground_state": {"method": "r²SCAN", "program": "our DFT code", "energy_above_hull_meV_per_atom": 68, "magnetic_order": "none"}, "notes_on_the_results": {"notes": ["The remaining notes are on the crystal's structure and ground state.", "Another structure of this formula, one from Alexandria in space group P6_3/mmc, lies 23 meV per atom below the crystal."]}, "run_times": {"this_property": ["Our DFT code, r²SCAN single point with Bader charges (8 atoms, 480 k-points): 20 s on 4 vCPUs (Intel Xeon)."]}}